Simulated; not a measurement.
{"formula": "Hf5Sb", "space_group": "C2/m", "property": "optical response and colour of a metal", "method": {"name": "r²SCAN", "program": "dft", "known_error": "In our tests on 21 metals, its reflectance near 633 nm missed the measured one by 4 percentage points in the median, but by 19 to 28 in copper, TiN and AuAl₂, and in an earlier test by 38 in VN."}, "notes": ["The spectrum is that of independent particles, without local fields or spin–orbit coupling. The free electrons' damping isn't calculated, but taken as 0.1 eV. The transitions between bands are smeared by 0.1 eV, and their lifetimes, which would smooth peaks and dips, are left out.", "A reflectance is a flat surface's at normal incidence, and the colour is that of its mirror reflection in daylight. They and ε are means over polarisations. The film is free-standing and has that mean ε, and the sunlight is AM1.5G. The sphere is far smaller than the wavelength, and a value for a range is a mean over photon energy.", "The lowest plasmon is taken as the first energy at which ε₁ rises through zero with an ε₂ under 2, or under 5 if that zero is sharp. The strongest peak of energy loss can lie far higher. Over 8 eV ε₁ often grazes zero, so the plasmon can be many eV wide, and another zero could have counted. Its energy hasn't been tested against measurement."], "values": {"unscreened_plasma_energy_of_free_electrons_eV": 2.82, "least_unscreened_plasma_energy_over_polarisations_eV": 2.6, "polarisation_of_plasmon_and_onset": "in the direction in which the crystal conducts best", "lowest_plasmon_eV": 17.13, "interband_onset_eV": null, "reflectance_percent": {"450 nm": 50, "550 nm": 50, "633 nm": 54, "650 nm": 54}, "permittivity_at_633_nm": {"ε1": 0.91, "ε2": 22}, "interband_ε2": {"0.5 eV": 60, "0.75 eV": 47, "1 eV": 41, "1.25 eV": 33, "1.5 eV": 28, "2 eV": 22, "3 eV": 16, "5 eV": 9.5}, "colour_CIELAB": {"L*": 77, "a*": 3, "b*": 2, "C*": 3}, "sunlight_absorbed_by_an_opaque_piece_percent": 44, "daylight_through_a_10_nm_film_percent": 25, "width_of_hyperbolic_range_eV": 0.0, "absorption_of_a_small_sphere_in_water_um2_per_um3": {"400 to 700 nm": 13, "700 to 1350 nm": 4.8}, "mean_interband_ε2_from_800_to_2500_nm": 40}, "structure": {"cell": {"a": 10.386, "b": 4.075, "c": 6.546, "beta": 108.1}, "sites": [["Hf", "2a", 0, 0, 0], ["Hf", "4i", 0.3311, 0, 0.1603], ["Hf", "4i", 0.3311, 0, 0.668], ["Sb", "2c", 0, 0, 0.5]], "relaxed_in": "r²SCAN", "starting_structure": "a calculated one from the Alexandria database"}, "ground_state": {"method": "r²SCAN", "program": "dft", "energy_above_hull_meV_per_atom": 75, "magnetic_order": "none"}, "notes_on_the_results": {"notes": ["The free electrons' plasma energy is 2.82 eV (3.1 at 18° from c, 2.7 along b and 2.6 at 36° from a). The plasmon is given for light polarised in the direction in which the crystal conducts best. That polarisation's ε₁ first rises through zero at 0.57 eV, but with an ε₂ of 52 that is too damped to count as a plasmon. The lowest zero that is sharp, or has little loss, is the plasmon at 17.13 eV.", "For light polarised in the direction in which the crystal conducts best, the ε₂ of the transitions between bands is already over 1 at 0.3 eV, the lowest energy that is looked at, so no onset is given. A clear window, in which it stays under 1 just above the plasmon, is looked for only where the plasmon lies under 5 eV.", "At 633 nm, by axis, ε is −2.8 + 26i at 46° from c, 0.61 + 22i at 28° from a and 4.9 + 19i along b. Depending on the polarisation, the reflectance runs from 49 to 60%, a contrast of 11 points.", "The absorption of a small sphere of it in water has no strong, clear peak between 0.5 and 5 eV, but rises to 55 μm² per μm³ by 5 eV. The sphere's plasmon needs ε₁ near −3.5 and a small ε₂.", "From 1.08 eV to 4.08 eV, ε₁ is negative for one polarisation and positive for another, and that is the widest of several such stretches. But to count as hyperbolic it has to be larger in size than ε₂ in both, and no such range is 0.05 eV wide. Within that stretch it comes nearest at 2.36 eV, where ε is −4.1 + 18i at 48° from c and 6.2 + 15i along b."]}, "run_times": {"this_property": ["r²SCAN single point with independent-particle optics (6 atoms, 576 k-points, 137 bands, k·p interpolation between the k-points): 2.4 min on 4 vCPUs (AMD EPYC)."]}}